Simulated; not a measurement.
{"formula": "Bi5Nb3O15", "space_group": "Pnc2", "property": "surface energy and band edges", "of": {"face": "(0 1 0)", "termination": "O, with half a plane of O at 0.11 Å and O at 0.98 Å beneath it as cut"}, "method": {"name": "r²SCAN+rVV10 on a slab, with HSE06 for the band edges that are marked so", "program": "dft", "known_error": "In our tests on ten faces, ionisation energies were on average 0.4 eV off in HSE06 and 0.8 in r²SCAN, and up to 1.1 and 1.7 too low (MgO), and seven faces' affinities 0.3 and 0.4 eV off on average, and up to 0.9 and 1.2; the surface energy is untested."}, "notes": ["Layers, chains or molecules can stay where the learned potential left them, with forces under the limit, so the outer atoms' moves are unsure.", "The cut isn't flat, but goes round some atoms.", "The slab is bare and stoichiometric. A learned potential (PET-OMat) chose its cut and starting positions, from which r²SCAN+rVV10 relaxed it, with its middle held. A reconstruction may have been missed.", "The remaining notes are on the crystal's structure and ground state.", "The gap in r²SCAN+rVV10 is typically 20 to 30% too narrow, by our tests."], "caution": "Some of these results are doubtful; see the notes after them.", "structure": {"cell": {"a": 21.428, "b": 5.459, "c": 5.53}, "sites": [["Bi", "2a", 0, 0, 0], ["Bi", "4c", 0.257, 0.0097, 0.0581], ["Bi", "4c", 0.3765, 0.5206, 0.0155], ["Nb", "2b", 0.5, 0, 0.0751], ["Nb", "4c", 0.1093, 0.0004, 0.5808], ["O", "2a", 0, 0, 0.6177], ["O", "4c", 0.0904, 0.771, 0.8681], ["O", "4c", 0.0885, 0.2445, 0.853], ["O", "4c", 0.1919, 0.0082, 0.5864], ["O", "4c", 0.3063, 0.7496, 0.3251], ["O", "4c", 0.3084, 0.2444, 0.3134], ["O", "4c", 0.4117, 0.5922, 0.6356], ["O", "4c", 0.4804, 0.2458, 0.3635]], "relaxed_in": "r²SCAN+rVV10", "starting_structure": "a calculated one from the Materials Project", "slab": {"atoms": 138, "thickness_A": 16.4, "surface_cell": {"a": 5.53, "b": 21.43, "gamma": 90.0}}}, "values": {"surface_energy_J_per_m2": 1.15, "ionisation_energy_eV": 6.95, "electron_affinity_eV": 5.23, "ionisation_energy_hse06_eV": 7.51, "electron_affinity_hse06_eV": 4.95, "gap_at_face_eV": 1.72, "tensile_surface_stress_averaged_over_directions_N_per_m": 0.5, "outer_atoms_move_out_from_slab_middle_A": {"O": -0.26}}, "ground_state": {"method": "r²SCAN+rVV10", "program": "dft", "energy_above_hull_meV_per_atom": 14, "magnetic_order": "none"}, "notes_on_the_results": {"notes": ["Relaxing moves O atoms by up to 1.7 Å, so the values are of a face that has rearranged, and may no longer end as it was cut.", "Relaxed in a learned potential, the crystal itself gains a little by distorting, which may have lowered this surface energy by up to 0.05 J/m².", "The surface stress isn't converged with thickness: a thinner slab gives 0.8 N/m.", "The cut breaks 11.8 Bi–O (2.19 to 2.67 Å) and 5.1 Nb–O (2.06 to 2.13 Å) bonds per nm², besides 5.1 Bi–O (2.79 to 2.98 Å) contacts, for the two new faces together.", "The values leave out spin–orbit coupling, which takes the crystal's gap from 1.72 to 1.81 eV, and can move both band edges."]}, "run_times": {"this_property": ["The learned potential PET-OMat, first guess at the structure, which DFT may not use (46 atoms): 10 s on 4 vCPUs (AMD EPYC).", "The learned potential PET-OMat, screening and relaxations of candidate slabs, 6 runs: from 11 s (at most 128 atoms) to 16 min (at most 200 atoms, 10 faces) on 16 vCPUs, summing to 38 min.", "r²SCAN+rVV10 single point, 19 runs: from 16 s (46 atoms, 20 k-points) to 11 min (138 atoms, 30 k-points, cell with vacuum) on 16 vCPUs (AMD EPYC), summing to 53 min.", "r²SCAN+rVV10 single point, 2 runs (276 atoms, 21 k-points, cell with vacuum): 28 to 32 min each on 32 vCPUs (Intel Xeon).", "r²SCAN+rVV10 relaxation in a fixed cell, 4 runs (cell with vacuum): from 63 s (92 atoms, 3 k-points, 9 steps) to 6.3 min (184 atoms, 6 k-points, 12 steps) on 16 vCPUs, summing to 12 min.", "r²SCAN+rVV10 single point with band energies, 4 runs: from 14 s (46 atoms, 18 k-points, bands at 1 k-point) to 7.4 min (184 atoms, 8 k-points, bands at 22 k-points, cell with vacuum) on 16 vCPUs (AMD EPYC), summing to 11 min.", "HSE06 single point with band energies (46 atoms, 18 k-points, bands at 2 k-points): 99 s on 32 vCPUs (Intel Xeon).", "HSE06 single point (92 atoms, 6 k-points, cell with vacuum): 42 min on 32 vCPUs (AMD EPYC).", "HSE06 single point (92 atoms, 3 k-points, cell with vacuum): 71 min on 16 vCPUs (AMD EPYC).", "Together these used 105 vCPU-hours.", "These runs were for 6 cuts of its faces together."]}}